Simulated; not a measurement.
{"formula": "Ti3Fe2Ru", "space_group": "P4/mmm", "property": "magnetic ground state among collinear orders", "method": {"name": "r²SCAN", "program": "dft", "known_error": "On metals of V to Ni other than oxides and halides in our tests, it told rightly whether a magnet has a net moment or is an antiferromagnet in 82 of 96, made strong magnets' net moments 14% too large on average, and gave moments to 13 of 22 that have no magnetic order. Its competing phases and elements may have used any of our builds. Put on one zero, their energies agreed within 0.13 meV per atom in nine of ten, but about one magnetic run in fifty ended in another state."}, "notes": ["The moments are spins alone, and a site's is that within a sphere whose radius is about 0.4 of its atom's shortest bond.", "A label such as Ti1 counts that element's sites, in the structure's order.", "r²SCAN puts the magnetic metals Cr, Fe and Co too low in energy beside many of their compounds, so one that has been made can seem unstable, most of all where that element is among its competing phases.", "Plain r²SCAN's moments in the antiferromagnetic metals that we tested were about right where the measured ones are large, but 1 to 2 μB too high where those are about 2 μB or less. Plain r²SCAN also gives moments, small or large, to many metals that have no magnetic order."], "caution": "Some of these results are doubtful; see the notes after them.", "structure": {"cell": {"a": 3.005, "c": 8.941}, "sites": [["Ti", "1a", 0, 0, 0], ["Ti", "2g", 0, 0, 0.3263], ["Fe", "2h", 0.5, 0.5, 0.164], ["Ru", "1d", 0.5, 0.5, 0.5]], "relaxed_in": "r²SCAN", "starting_structure": "a calculated one from the Alexandria database"}, "values": {"magnetic_order": "antiferromagnetic", "kind_of_order_is_decided_in_this_method": false, "net_moment_μB_per_formula_unit": 0.0, "site_moments_μB": {"Ti1": [0.54, -0.54], "Ti2": [0.28, -0.28], "Fe": [1.05, -1.05]}, "list_of_orders": [{"order": "the ground state's order (spins opposed in all of the Fe–Ti1 pairs at 2.58 Å and 1/5 of the Fe–Fe pairs at 6.01 Å)", "energy_meV_per_magnetic_atom": -2.0}, {"order": "spins opposed in all of the Fe–Ti1 pairs at 2.58 Å and none of the Fe–Fe pairs at 6.01 Å", "energy_meV_per_magnetic_atom": 0}, {"order": "parallel spins on Fe (0.3 μB on Ti and 1.1 μB on only half of the Fe)", "energy_meV_per_magnetic_atom": 1.0}]}, "ground_state": {"method": "r²SCAN", "program": "dft", "energy_above_hull_meV_per_atom": 15}, "notes_on_the_results": {"notes": ["By their coarse meshes of k-points, the list's energies can be several meV off.", "The magnetic order is undecided, since the lowest states are too close to rank with confidence. The values are for one of them. Spins are opposed in all of the Fe–Ti1 pairs at 2.58 Å and in none of the Fe–Fe pairs at 2.93 Å. The spins form alternating (001) layers, 1.5 to 6.0 Å apart.", "This is the lowest state found from 20 collinear starts. The list's distances and energies, per magnetic atom, are from rougher runs with fewer k-points, on the structure relaxed from parallel spins. With the two compared states relaxed and with the full k-points, this state lies 1.7 meV per magnetic atom below the state whose large Fe spins are parallel. The list leaves out the state without moments, which lies at +2.6. The atoms that count as magnetic here are 1/3 of the Ti and all of the Fe."]}}